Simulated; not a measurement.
{"formula": "NaLiTlSb", "space_group": "F-43m", "property": "relaxed structure and formation energy", "method": {"name": "r²SCAN", "program": "dft", "known_error": "On compounds other than oxides and halides in our tests, it missed measured formation enthalpies by 0.06 eV per atom and volumes by 1.6% on average. Its competing phases and elements may have used any of our builds. Put on one zero, their energies agreed within 0.13 meV per atom in nine of ten, but about one magnetic run in fifty ended in another state."}, "notes": ["A learned potential took the relaxation's first steps, and DFT finished it. No distortion of lower symmetry was looked for, except any that an order of spins or orbitals brings, so the crystal may be unstable against one.", "The values with spin–orbit coupling rest on a further run, with no atom moved. All the others leave it out.", "The hull is built from a list of measured and predicted phases of these elements, in the same method. Most of those were relaxed by a learned potential and then loosely by DFT, which in a few left the potential's cell as it was.", "Without spin–orbit coupling, which lowers free atoms of Tl, Pb, Bi and Po, the cohesive energy is too high.", "The formation energy is relative to bcc Na, bcc Li, hcp Tl and rhombohedral Sb.", "Our list of phases has no other structure of this formula, so none was compared.", "Its two gaps alone don't show whether spin–orbit coupling has inverted the bands.", "With spin–orbit coupling a gap in r²SCAN is usually too narrow, unless the bands are inverted, so it needn't be nearer the real one than the gap without."], "caution": "Some of these results are doubtful; see the notes after them.", "structure": {"cell": {"a": 7.31}, "sites": [["Na", "4a", 0, 0, 0], ["Li", "4b", 0.5, 0.5, 0.5], ["Tl", "4c", 0.25, 0.25, 0.25], ["Sb", "4d", 0.75, 0.75, 0.75]], "relaxed_in": "r²SCAN", "before_relaxation": {"source": "a calculated one from the Alexandria database", "space_group": "F-43m", "cell": {"a": 7.345}, "sites": [["Na", "4a", 0, 0, 0], ["Li", "4b", 0.5, 0.5, 0.5], ["Tl", "4c", 0.25, 0.25, 0.25], ["Sb", "4d", 0.75, 0.75, 0.75]]}}, "values": {"formation_energy_eV_per_atom": -0.428, "energy_above_hull_meV_per_atom": 41, "cohesive_energy_eV_per_atom": 2.25, "band_gap_eV": 0.7, "gap_is_direct": true, "least_direct_gap_eV": 0.7, "density_g_per_cm3": 6.06, "volume_Å3_per_atom": 24.41, "magnetic_order": "none", "formation_energy_with_spin_orbit_eV_per_atom": -0.419, "band_gap_with_spin_orbit_eV": 0.21, "least_direct_gap_with_spin_orbit_eV": 0.21, "dimensions_of_bonding": 3, "is_polar": false, "nearest_neighbours_Å": {"Li–Tl": 3.17, "Na–Sb": 3.17, "Na–Tl": 3.17}, "neighbours": {"Na": "4 Tl at 3.17 Å, 4 Sb at 3.17 Å and 6 Li at 3.65 Å", "Li": "4 Tl at 3.17 Å, 4 Sb at 3.17 Å and 6 Na at 3.65 Å", "Tl": "4 Na at 3.17 Å, 4 Li at 3.17 Å and 6 Sb at 3.65 Å", "Sb": "4 Na at 3.17 Å, 4 Li at 3.17 Å and 6 Tl at 3.65 Å"}, "lowest_mixture_of_other_formulas": [{"formula": "Na2TlSb", "space_group": "Pmmn", "share_of_atoms": 0.5, "formation_energy_eV_per_atom": -0.427, "structure_is_from": "OQMD"}, {"formula": "Li3Sb", "space_group": "P6_3/mmc", "share_of_atoms": 0.333, "formation_energy_eV_per_atom": -0.742, "structure_is_from": "the Materials Project"}, {"formula": "Tl3Sb", "space_group": "P6_3/m", "share_of_atoms": 0.167, "formation_energy_eV_per_atom": -0.049, "structure_is_from": "our own calculations"}], "energy_above_that_mixture_meV_per_atom": 41}, "notes_on_the_results": {"notes": ["No moments survive from a start with parallel spins.", "The band gap is direct, at L.", "Without spin–orbit coupling, a narrow gap in r²SCAN of a compound of Sb, Te, Hg or Tl can be too wide as well as too narrow."]}, "run_times": {"relaxation_and_ground_state": ["The learned potential PET-MAD, first guess at the structure, which DFT may not use (4 atoms): 16 s on 4 vCPUs (AMD EPYC).", "r²SCAN single point, 3 runs (4 atoms): from 7 s (7×7×7 k-mesh) to 8 s (5×5×5 k-mesh, spin-polarised) on 4 vCPUs (Intel Xeon), summing to 22 s.", "r²SCAN relaxation (4 atoms, 5×5×5 k-mesh, 4 steps): 12 s on 4 vCPUs (Intel Xeon).", "r²SCAN single point with band energies, 2 runs (4 atoms, 6×6×6 k-mesh): 7 s (bands at 20 k-points) and 11 s (bands at 69 k-points) on 4 vCPUs (Intel Xeon).", "r²SCAN+SOC single point with band energies (4 atoms, 5×5×5 k-mesh, bands at 8 k-points): 11 s on 4 vCPUs (Intel Xeon).", "r²SCAN+SOC single point with band energies (4 atoms, 5×5×5 k-mesh, with a search for the band edges over many further k-points): 6 s on 16 vCPUs (Intel Xeon).", "Together these used 6.9 vCPU-minutes."]}}